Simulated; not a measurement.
{"formula": "Rb4PdP2Se8", "space_group": "P-1", "property": "refractive index and optical absorption", "method": {"name": "r²SCAN+rVV10 by independent particles, moved to HSE06's gap, without excitons, local fields, phonons or spin–orbit coupling", "program": "dft", "known_error": "In our tests on 54 crystals with direct gaps over 1.2 eV, it missed the refractive index measured below the gap by 3% on average, while Abbe numbers were about a quarter too high, and absorption near the edge was often only half the measured."}, "notes": ["The onsets share the error of HSE06's gap. In our tests on nine compounds of Pd, Pt or Ir without moments, none an oxide, fluoride or chloride, HSE06 missed the measured gap by 0.3 eV on average, either way.", "Coordinates of k are in the reciprocal axes of the conventional cell.", "The remaining notes are on the crystal's structure and ground state.", "The gap in r²SCAN+rVV10 is typically 20 to 30% too narrow, by our tests."], "values": {"refractive_index_at_long_wavelengths": 2.21, "electronic_permittivity": 4.9, "refractive_index_at_589_nm": 2.38, "refractive_index_at_589_nm_by_polarisation": {"at 38° from b": 2.26, "at 38° from a": 2.3, "at 45° from c": 2.57}, "birefringence_at_long_wavelengths": 0.228, "birefringence_at_589_nm": 0.313, "abbe_number": null, "onset_of_direct_absorption_at_1_per_μm_eV": 2.49, "onset_above_band_gap_eV": 0.22, "onset_of_direct_absorption_at_10_per_μm_eV": 3.28, "direct_absorption_at_589_nm_per_μm": 0, "efficiency_of_an_ideal_solar_cell_0.5_μm_thick_by_direct_absorption_percent": 11.7}, "structure": {"cell": {"a": 6.807, "b": 7.224, "c": 9.6, "alpha": 88.86, "beta": 79.33, "gamma": 85.4}, "sites": [["Rb", "2i", 0.2546, 0.7801, 0.5178], ["Rb", "2i", 0.2904, 0.3265, 0.1383], ["Pd", "1a", 0, 0, 0], ["P", "2i", 0.17, 0.2722, 0.737], ["Se", "2i", 0.1422, 0.8142, 0.18], ["Se", "2i", 0.2199, 0.5368, 0.822], ["Se", "2i", 0.2398, 0.2665, 0.5064], ["Se", "2i", 0.3247, 0.0352, 0.8416]], "relaxed_in": "r²SCAN+rVV10", "starting_structure": "a calculated one from the Open Quantum Materials Database"}, "ground_state": {"method": "r²SCAN+rVV10", "program": "dft", "energy_above_hull_meV_per_atom": 0, "magnetic_order": "none"}, "notes_on_the_results": {"notes": ["Every transition is moved up by 0.76 eV, which makes the least direct gap 2.30 eV, as in HSE06. The band gap in HSE06 is 2.27 eV, and without phonons nothing is absorbed between the two.", "The transition across r²SCAN+rVV10's least direct gap, at the zone-boundary point k = (0.5, 0, 0), is forbidden or nearly so: its Kane energy 2|p|²/m is under 0.01 eV. The first transition at that point whose mean Kane energy is 1 eV or more lies 1.30 eV higher.", "Some polarisation reaches 1 per μm at 2.45 eV, and each has done so by 2.63 eV. But they don't all reach it at once until 2.78 eV.", "Up to 9 eV, the mean ε₂, smoothed by 0.1 eV, has peaks of 4.2 at 3.8 eV, 5.1 at 4.9 eV and 6.1 at 7.9 eV.", "The mean index rises by 0.2092 from 656 to 486 nm, for an Abbe number of 6.6, which doesn't count, since the crystal absorbs at or near those wavelengths.", "Sunlight (AM1.5G) offers 9.4 mA/cm² above the band gap of 2.27 eV, of which a film 500 nm thick on a mirror, with no reflection at its front, absorbs 6.5. With only the radiative loss of a perfect absorber with that gap, a film's efficiency would be 11.7%."]}, "run_times": {"this_property": ["HSE06 single point with band energies (15 atoms, 24 k-points, bands at 6 k-points): 42 s on 32 vCPUs (Intel Xeon).", "r²SCAN+rVV10 single point with independent-particle optics (15 atoms, 40 k-points, 182 bands, k·p interpolation between the k-points): 67 s on 16 vCPUs (Intel Xeon).", "r²SCAN+rVV10 single point with independent-particle optics (15 atoms, 40 k-points, 1 k-point for the optics, 34 empty bands): 42 s on 16 vCPUs (Intel Xeon).", "Together these used 51 vCPU-minutes."]}}